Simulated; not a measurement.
{"formula": "PbBiInCl6", "space_group": "P-31c", "property": "refractive index and optical absorption", "method": {"name": "r²SCAN+rVV10 by independent particles, moved to HSE06's gap, without excitons, local fields, phonons or spin–orbit coupling", "program": "dft", "known_error": "In our tests on 54 crystals with direct gaps over 1.2 eV, it missed the refractive index measured below the gap by 3% on average, while Abbe numbers were about a quarter too high, and absorption near the edge was often only half the measured."}, "notes": ["If p, d or f levels of Pb and Bi form a band edge, spin–orbit coupling mixes them, which can shrink the spread between polarisations.", "The onsets share the error of HSE06's gap. In our tests on ten halides of Tl or Pb, HSE06 without spin–orbit coupling missed the measured gap by 0.3 eV on average, either way.", "In our tests on five halides of Tl or Pb, HSE06's gap with the coupling was 0.4 to 1.0 eV narrower than the measured one.", "The remaining notes are on the crystal's structure and ground state.", "Without spin–orbit coupling, the gap in r²SCAN+rVV10 of a compound of Pb, Bi or Po can be far wider than the real one, as it is in PbTe and Bi₂Te₃.", "With spin–orbit coupling a gap in r²SCAN+rVV10 is usually too narrow, so it needn't be nearer the real one than the gap without."], "caution": "Some of these results are doubtful; see the notes after them.", "structure": {"cell": {"a": 7.306, "c": 12.805}, "sites": [["Pb", "2c", "1/3", "2/3", 0.25], ["Bi", "2d", "2/3", "1/3", 0.25], ["In", "2b", 0, 0, 0], ["Cl", "12i", 0.0181, 0.3731, 0.6275]], "relaxed_in": "r²SCAN+rVV10", "starting_structure": "a calculated one from the Alexandria database"}, "values": {"refractive_index_at_long_wavelengths": 2.05, "electronic_permittivity": 4.21, "refractive_index_at_589_nm": 2.16, "refractive_index_at_589_nm_by_polarisation": {"across c": 2.16, "along c": 2.14}, "birefringence_at_long_wavelengths": 0.028, "birefringence_at_589_nm": 0.021, "abbe_number": 12, "onset_of_direct_absorption_at_1_per_μm_eV": 2.97, "onset_above_band_gap_eV": 0.08, "onset_of_direct_absorption_at_10_per_μm_eV": 3.62, "direct_absorption_at_589_nm_per_μm": 0, "efficiency_of_an_ideal_solar_cell_0.5_μm_thick_by_direct_absorption_percent": 4.7}, "ground_state": {"method": "r²SCAN+rVV10", "program": "dft", "energy_above_hull_meV_per_atom": 110, "magnetic_order": "none"}, "notes_on_the_results": {"notes": ["Every transition is moved up by 0.47 eV, which makes the least direct gap 2.89 eV, as in HSE06. That is also its band gap.", "The transition across r²SCAN+rVV10's least direct gap, at Γ, is allowed: its Kane energy 2|p|²/m is 1.26 eV, as a mean over polarisations (0.00 across c and 3.8 along c).", "Some polarisation reaches 1 per μm at 2.90 eV, and at 3.34 eV all of them do, a spread of 0.44 eV. By axis, it is first reached at 3.34 eV across c and 2.90 eV along c.", "Up to 10 eV, the mean ε₂, smoothed by 0.1 eV, has peaks of 2.6 at 4.1 eV, 3.9 at 4.9 eV and 9.5 at 6.4 eV.", "Sunlight (AM1.5G) offers 2.5 mA/cm² above the band gap of 2.89 eV, of which a film 500 nm thick on a mirror, with no reflection at its front, absorbs 2.0. With only the radiative loss of a perfect absorber with that gap, a film's efficiency would be 4.7%.", "Spin–orbit coupling, which is left out, narrows the least direct gap by 0.82 eV, and may move the onsets by as much. The absorption at 589 nm could then be much stronger. The Abbe number would be lower, with the edge so near to blue light. A solar cell's efficiency could be far from this one."]}, "run_times": {"this_property": ["HSE06 single point with band energies (18 atoms, 32 k-points, bands at 3 k-points): 56 s on 32 vCPUs (Intel Xeon).", "r²SCAN+rVV10 single point with independent-particle optics (18 atoms, 48 k-points, 186 bands, k·p interpolation between the k-points): 2.0 min on 4 vCPUs (Intel Xeon).", "r²SCAN+rVV10 single point with independent-particle optics (18 atoms, 48 k-points, 1 k-point for the optics, 36 empty bands): 54 s on 4 vCPUs (Intel Xeon).", "Together these used 42 vCPU-minutes."]}}